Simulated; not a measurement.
{"formula": "BaWO4", "space_group": "I4_1/a", "property": "large polarons", "method": {"name": "r²SCAN, by Fröhlich's model and Feynman's solution of it, from the band masses, the Born charges and the vibrations at Γ", "program": "dft", "known_error": "In our tests on six simple semiconductors and halides, the electrons' coupling lay within 20% of the value that follows from measurements in five (listed by Devreese, arXiv:cond-mat/0004497) and was half of it in CuCl (whose measured phonon we took from memory), and holes, edges of d or f bands and compounds of Pb, Bi or Po weren't tested."}, "notes": ["Spin–orbit coupling is left out. Where the edge is made of the p, d or f levels of W, it can change a mass severalfold, and the other values change with the mass.", "Masses are in electron masses, at the polar phonons' energy from each band edge, and α is the Fröhlich coupling. The model leaves out short-range forces, which can trap a carrier whatever its α.", "Here k is in the reciprocal vectors of the cell that is given.", "The remaining notes are on the crystal's structure and ground state.", "In a wide-gap oxide of Ti, V, Nb, Ta, Mo or W, the gap in r²SCAN is typically 0 to 15% below the measured edge of absorption, by our tests."], "caution": "Some of these results are doubtful; see the notes after them.", "structure": {"origin_choice": 2, "cell": {"a": 5.644, "c": 12.687}, "sites": [["Ba", "4a", 0, 0.25, 0.125], ["W", "4b", 0, 0.25, 0.625], ["O", "16f", 0.125, 0.0196, 0.7036]], "relaxed_in": "r²SCAN", "starting_structure": "a calculated one from the Materials Project"}, "values": {"electron_frohlich_coupling": 5.31, "electron_polaron_binding_meV": 224, "electron_polaron_mass_m_e": null, "hole_frohlich_coupling": 7.83, "hole_polaron_binding_meV": null, "hole_polaron_mass_m_e": null, "mean_longitudinal_polar_phonon_meV": 39}, "ground_state": {"method": "r²SCAN", "program": "dft", "energy_above_hull_meV_per_atom": 0, "magnetic_order": "none"}, "notes_on_the_results": {"notes": ["ε∞ is 3.27 and ε₀ is 8.69, and 1/ε∞ − 1/ε₀, as a mean over directions, is 0.191. The longitudinal polar modes that screen most lie between 18 and 112 meV. One mean stands for them only roughly.", "Electrons, at the zone-boundary point k = (0, 0, 1): the conductivity mass is 1.8, and α uses ⟨√m⟩² = 1.9, over 2 bands. Summed over the polar modes, α is 5.31, and with a mean phonon of 39 meV the length √(ħ/2mω) is 7.1 Å. The polaron is bound by 224 meV, and its mass is 11. With the band's anisotropy, the coupling is taken to add to the polaron's mass as α = 5.79 would in a round band. The bands' mixing, which is left out, would make the polaron heavier. By direction and band, the masses run from about 0.98 to 6.8 or more, so one mass stands for them only roughly. The polaron's mass counts as no value, since at so strong a coupling it rises steeply with any error in α, and the carrier may trap itself. Another valley, 0.08 eV further from the gap, is left out. At Γ the conduction bands are within 0.05 eV of this edge, which a parabola with that conductivity mass wouldn't be, so the electrons' values are rough.", "Holes, at Γ: the conductivity mass is 3.9, and α uses ⟨√m⟩² = 4.2, over 2 bands. Summed over the polar modes, α is 7.83, and with a mean phonon of 39 meV the length √(ħ/2mω) is 4.8 Å. The polaron is bound by 366 meV, and its mass is 240. With the band's anisotropy, the coupling is taken to add to the polaron's mass as α = 8.94 would in a round band. The bands' mixing, which is left out, would make the polaron heavier. By direction and band, the masses run from about 1.4 to 9.7 or more, so one mass stands for them only roughly. The polaron's binding and mass count as no value, since so strongly coupled a carrier may well trap itself and hop, which a large polaron's model doesn't describe."]}, "run_times": {"this_property": ["r²SCAN DFPT Γ-point phonons, permittivity and Born charges with their ground state (12 atoms, 4×4×4 k-mesh): 1.8 min on 16 vCPUs (Intel Xeon).", "r²SCAN single point with band energies, 8 runs (12 atoms, 4×4×4 k-mesh): from 4 s (bands at 10 k-points) to 5 s (bands at 15 k-points) on 4 vCPUs (AMD EPYC), summing to 35 s.", "Together these used 30 vCPU-minutes."]}}